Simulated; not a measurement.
{"formula": "Sr2CdAs2", "space_group": "Cmc2_1", "property": "dielectric response", "method": {"name": "r²SCAN perturbation theory for the field, and r²SCAN+rVV10 finite displacements for the vibrations, at 0 K", "program": "dft", "known_error": "In our tests against measurements, in r²SCAN, electronic permittivities of main-group and closed-shell compounds were typically 4% too high (65 crystals), and static ones under 20 were 4% off (85, mostly measured at room temperature)."}, "notes": ["In our tests on crystals that have gaps under 1.5 eV and no Pb or Bi, the electronic permittivity was up to 40% off.", "The indices and the reflectance, at normal incidence, hold well below the gap and above the vibrations, and the polarisability is by Clausius and Mossotti's relation. A single permittivity is a mean over directions, and the single index and the reflectance follow from the mean electronic permittivity. The principal indices are listed lowest first, and the birefringence is their spread.", "Tensors have x along a and y in the plane of a and b, and a Born tensor is that of the atom at its site's listed position, with a row for each direction of the field. An element's sites are numbered in the structure's order.", "The listed frequencies are harmonic, at Γ and transverse, with each degenerate set given once. Stability away from Γ wasn't calculated.", "The static permittivity is for a cell that keeps its shape, so it leaves out any part from a piezoelectric strain."], "caution": "Some of these results are doubtful; see the notes after them.", "structure": {"cell": {"a": 4.446, "b": 16.887, "c": 7.595}, "sites": [["Sr", "4a", 0, 0.0344, 0], ["Sr", "4a", 0, 0.203, 0.3416], ["Cd", "4a", 0, 0.4044, 0.1565], ["As", "4a", 0, 0.1752, 0.7485], ["As", "4a", 0, 0.437, 0.7938]], "relaxed_in": "r²SCAN+rVV10", "starting_structure": "a measured one from the Crystallography Open Database"}, "values": {"static_permittivity": 15.4, "electronic_permittivity": 8.82, "ionic_permittivity": 6.59, "refractive_index": 2.97, "principal_refractive_indices": [2.949, 2.97, 2.993], "birefringence": 0.044, "reflectance_below_the_gap": 0.246, "electronic_polarisability_Å3_per_formula_unit": 24.6, "static_permittivity_tensor": [[14.6, 0, 0], [0, 16.1, 0], [0, 0, 15.5]], "electronic_permittivity_tensor": [[8.96, 0, 0], [0, 8.82, 0], [0, 0, 8.69]], "born_charges_e": [{"site": "Sr1", "mean": 1.98, "tensor": [[2.23, 0, 0], [0, 1.35, -0.09], [0, -0.15, 2.37]]}, {"site": "Sr2", "mean": 2.41, "tensor": [[2.24, 0, 0], [0, 3.15, -0.52], [0, -0.57, 1.82]]}, {"site": "Cd", "mean": 1.79, "tensor": [[1.98, 0, 0], [0, 1.6, -0.12], [0, 0.25, 1.78]]}, {"site": "As1", "mean": -3.09, "tensor": [[-3.39, 0, 0], [0, -3.19, -0.27], [0, -0.04, -2.69]]}, {"site": "As2", "mean": -3.09, "tensor": [[-3.06, 0, 0], [0, -2.91, 0.53], [0, 0.14, -3.29]]}], "infrared_active_frequencies_cm-1": [69, 71, 79, 86, 87, 95, 100, 103, 104, 128, 129, 143, 145, 146, 152, 154, 158, 161, 164, 178, 182, 183], "permittivity_that_each_adds": [0.26, 0.07, 0.01, 0.03, 0.06, 0.02, 0.1, 0.07, 0.0, 0.0, 1.27, 0.05, 0.0, 1.48, 1.22, 0.73, 0.33, 0.12, 0.08, 0.07, 0.0, 0.61], "other_optical_frequencies_cm-1": [73, 94, 113, 131, 183], "highest_polar_longitudinal_frequency_cm-1": 213}, "ground_state": {"method": "r²SCAN+rVV10", "program": "dft", "energy_above_hull_meV_per_atom": 0, "magnetic_order": "none"}, "notes_on_the_results": {"notes": ["The least direct gap is only 0.98 eV in r²SCAN+rVV10, whose gaps are usually too narrow, so the electronic permittivity and the figures that grow with it may be too large. In our tests r²SCAN's ε∞ was 7% above measurement in GaAs, but 29% in Cu₂O, whose band edge has d states.", "Of the 6.59 that the ions add to the mean permittivity, 1.48 comes from the vibration at 146 cm⁻¹ (kinetic energy 56% As and 40% Sr), 1.27 from that at 129 cm⁻¹ (55% Sr and 45% As) and 1.22 from that at 152 cm⁻¹ (53% As and 47% Sr). The lowest vibration that adds 0.1 or more is at 69 cm⁻¹ (49% Cd, 30% As and 21% Sr), and adds 0.26. The polar vibrations' mean frequency, weighted by what each adds and taken over inverse squares, is 133 cm⁻¹.", "The lowest optical vibration's kinetic energy is 49% Cd, 30% As and 21% Sr, and the highest one's 68% As and 27% Cd.", "The remaining notes are on the crystal's structure and ground state.", "At its size, the gap in r²SCAN+rVV10 is typically 20 to 40% too narrow, by our tests, and can be under half the real one."]}, "run_times": {"this_property": ["r²SCAN+rVV10 finite-difference Γ-point phonons with their ground state (10 atoms, 80 k-points): 89 s on 16 vCPUs (AMD EPYC).", "r²SCAN DFPT permittivity and Born charges with their ground state (10 atoms, 80 k-points, 640-point k-mesh for the density and further k-points of its own for the field's response): 2.4 min on 16 vCPUs (AMD EPYC).", "Together these used 62 vCPU-minutes."]}}